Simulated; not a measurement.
{"series": "A molecule breaks one of a surface atom's bonds (the proton's relay: none; the surface: Si(100)-(2×1), with one Cl on each dimer atom; the site: 1; the bond: to *Si (a back bond); the atom's end groups: Cl; the atom's bonds to the solid: 3; the reacting element: Sn)", "what_changes": "the etchant", "about": "These values are gathered from the members' own records, and the series may have further members that aren't given here. A pair of members is compared in the methods that have both. The methods disagree on it if two put it in opposite orders, each by more than any stated margin, and it's otherwise too close to tell if one is within that margin. Signs are counted likewise. A percentage is null where the mean size is within the margin. Agreement between methods doesn't show that they're right.", "quantities": [{"quantity": "the barrier from the lowest earlier minimum on the surface to the saddle, in eV", "methods_and_checks": ["Plane-wave PAW DFT on slabs in VASP 6.6.1, with no zero-point terms. A learned potential proposed the structures, r²SCAN+rVV10 converged them, and any other method is a single point on those. Where 17 saddles from the same search were set against experiments, mostly for small molecules on silicon and metals, r²SCAN+rVV10's energy from the gas was off by 0.38 eV on average (70% of their mean size), and too low in 16. Against seven measured activation energies of eliminations from silanes, halodisilanes and germanes in the gas, r²SCAN+rVV10 with zero-point terms was off by 0.18 eV on average (8%), and missed our mark on the changes between like reactions (0.28 eV off, or about 100% of their mean size). On those molecules ωB97M-V (7%) and CCSD(T) (5%) met our marks. The highest step of one atom's removal didn't predict the measured activation energies of eight whole etches of Si and SiO₂, and missed our mark. Three of those, all by halogens or their atoms, had a stage for which no path to a stable product was found, and the other five were off by 0.8 eV on average (about 80%). These checks, and any counts of repeated searches, are from calculations in our DFT code, another code. The quickest 26 of 28 steps that were searched afresh in both codes had the same sort of outcome, though in one a search found only a part of the path. Their r²SCAN+rVV10 barriers and other energies differed by a mean 0.018 eV (under 2%), and by at most 0.05 eV but for two reaction energies (0.13 and 0.28 eV), whose searches probably found different products. The other 2 weren't compared. RPBE has no dispersion term, so can put a state that dispersion binds, as it does a large adsorbed molecule, far too high. The methods' agreement is therefore also counted without it. A value “on a cluster” is a hybrid's on the slab, corrected to the named method on a cluster that is cut from it, and so isn't independent of that hybrid's."], "members": [{"member": "Cl₂", "note": "Its own record lists a doubt.", "r²SCAN+rVV10": 0.5, "HSE06-D3(BJ)": 0.76, "rev-vdW-DF2": 0.44, "RPBE": 1.15, "ωB97M-V on a cluster": 1.01}, {"member": "HCl", "note": "Its own record lists a doubt.", "r²SCAN+rVV10": 1.55, "HSE06-D3(BJ)": 1.71, "rev-vdW-DF2": 1.47, "RPBE": 2.04, "ωB97M-V on a cluster": 1.95}], "agreement": {"margin": 0.03, "all methods but RPBE and ωB97M-V on a cluster": {"on_each_member's_sign": {"agree": 2, "disagree": 0}, "on_each_pair's_order": {"agree": 1, "disagree": 0}}, "all methods": {"on_each_member's_sign": {"agree": 2, "disagree": 0}, "on_each_pair's_order": {"agree": 1, "disagree": 0}}, "HSE06-D3(BJ) against r²SCAN+rVV10": {"on_each_member's_sign": {"agree": 2, "disagree": 0}, "on_each_pair's_order": {"agree": 1, "disagree": 0}, "mean_difference": 0.21, "mean_absolute_difference_as_percent_of_the_mean_size": 20.5, "mean_absolute_difference_in_changes_between_members_as_percent_of_their_mean_size": 9.5}, "rev-vdW-DF2 against r²SCAN+rVV10": {"on_each_member's_sign": {"agree": 2, "disagree": 0}, "on_each_pair's_order": {"agree": 1, "disagree": 0}, "mean_difference": -0.07, "mean_absolute_difference_as_percent_of_the_mean_size": 6.8, "mean_absolute_difference_in_changes_between_members_as_percent_of_their_mean_size": 1.9}, "RPBE against r²SCAN+rVV10": {"on_each_member's_sign": {"agree": 2, "disagree": 0}, "on_each_pair's_order": {"agree": 1, "disagree": 0}, "mean_difference": 0.57, "mean_absolute_difference_as_percent_of_the_mean_size": 55.6, "mean_absolute_difference_in_changes_between_members_as_percent_of_their_mean_size": 15.2}, "ωB97M-V on a cluster against r²SCAN+rVV10": {"on_each_member's_sign": {"agree": 2, "disagree": 0}, "on_each_pair's_order": {"agree": 1, "disagree": 0}, "mean_difference": 0.455, "mean_absolute_difference_as_percent_of_the_mean_size": 44.4, "mean_absolute_difference_in_changes_between_members_as_percent_of_their_mean_size": 10.5}}}, {"quantity": "the largest rise on the whole way from the reactants to the products, any desorption included, in eV", "methods_and_checks": ["Plane-wave PAW DFT on slabs in VASP 6.6.1, with no zero-point terms. A learned potential proposed the structures, r²SCAN+rVV10 converged them, and any other method is a single point on those. Where 17 saddles from the same search were set against experiments, mostly for small molecules on silicon and metals, r²SCAN+rVV10's energy from the gas was off by 0.38 eV on average (70% of their mean size), and too low in 16. Against seven measured activation energies of eliminations from silanes, halodisilanes and germanes in the gas, r²SCAN+rVV10 with zero-point terms was off by 0.18 eV on average (8%), and missed our mark on the changes between like reactions (0.28 eV off, or about 100% of their mean size). On those molecules ωB97M-V (7%) and CCSD(T) (5%) met our marks. The highest step of one atom's removal didn't predict the measured activation energies of eight whole etches of Si and SiO₂, and missed our mark. Three of those, all by halogens or their atoms, had a stage for which no path to a stable product was found, and the other five were off by 0.8 eV on average (about 80%). These checks, and any counts of repeated searches, are from calculations in our DFT code, another code. The quickest 26 of 28 steps that were searched afresh in both codes had the same sort of outcome, though in one a search found only a part of the path. Their r²SCAN+rVV10 barriers and other energies differed by a mean 0.018 eV (under 2%), and by at most 0.05 eV but for two reaction energies (0.13 and 0.28 eV), whose searches probably found different products. The other 2 weren't compared. RPBE has no dispersion term, so can put a state that dispersion binds, as it does a large adsorbed molecule, far too high. The methods' agreement is therefore also counted without it. A value “on a cluster” is a hybrid's on the slab, corrected to the named method on a cluster that is cut from it, and so isn't independent of that hybrid's."], "members": [{"member": "Cl₂", "note": "Its own record lists a doubt.", "r²SCAN+rVV10": 0.5, "HSE06-D3(BJ)": 0.76, "rev-vdW-DF2": 0.44, "RPBE": 1.24, "ωB97M-V on a cluster": 1.01}, {"member": "HCl", "note": "Its own record lists a doubt.", "r²SCAN+rVV10": 1.55, "HSE06-D3(BJ)": 1.71, "rev-vdW-DF2": 1.47, "RPBE": 2.07, "ωB97M-V on a cluster": 1.95}], "agreement": {"margin": 0.03, "all methods but RPBE and ωB97M-V on a cluster": {"on_each_member's_sign": {"agree": 2, "disagree": 0}, "on_each_pair's_order": {"agree": 1, "disagree": 0}}, "all methods": {"on_each_member's_sign": {"agree": 2, "disagree": 0}, "on_each_pair's_order": {"agree": 1, "disagree": 0}}, "HSE06-D3(BJ) against r²SCAN+rVV10": {"on_each_member's_sign": {"agree": 2, "disagree": 0}, "on_each_pair's_order": {"agree": 1, "disagree": 0}, "mean_difference": 0.21, "mean_absolute_difference_as_percent_of_the_mean_size": 20.5, "mean_absolute_difference_in_changes_between_members_as_percent_of_their_mean_size": 9.5}, "rev-vdW-DF2 against r²SCAN+rVV10": {"on_each_member's_sign": {"agree": 2, "disagree": 0}, "on_each_pair's_order": {"agree": 1, "disagree": 0}, "mean_difference": -0.07, "mean_absolute_difference_as_percent_of_the_mean_size": 6.8, "mean_absolute_difference_in_changes_between_members_as_percent_of_their_mean_size": 1.9}, "RPBE against r²SCAN+rVV10": {"on_each_member's_sign": {"agree": 2, "disagree": 0}, "on_each_pair's_order": {"agree": 1, "disagree": 0}, "mean_difference": 0.63, "mean_absolute_difference_as_percent_of_the_mean_size": 61.5, "mean_absolute_difference_in_changes_between_members_as_percent_of_their_mean_size": 21.0}, "ωB97M-V on a cluster against r²SCAN+rVV10": {"on_each_member's_sign": {"agree": 2, "disagree": 0}, "on_each_pair's_order": {"agree": 1, "disagree": 0}, "mean_difference": 0.455, "mean_absolute_difference_as_percent_of_the_mean_size": 44.4, "mean_absolute_difference_in_changes_between_members_as_percent_of_their_mean_size": 10.5}}}, {"quantity": "the saddle's energy from the gas, in eV", "methods_and_checks": ["Plane-wave PAW DFT on slabs in VASP 6.6.1, with no zero-point terms. A learned potential proposed the structures, r²SCAN+rVV10 converged them, and any other method is a single point on those. Where 17 saddles from the same search were set against experiments, mostly for small molecules on silicon and metals, r²SCAN+rVV10's energy from the gas was off by 0.38 eV on average (70% of their mean size), and too low in 16. Against seven measured activation energies of eliminations from silanes, halodisilanes and germanes in the gas, r²SCAN+rVV10 with zero-point terms was off by 0.18 eV on average (8%), and missed our mark on the changes between like reactions (0.28 eV off, or about 100% of their mean size). On those molecules ωB97M-V (7%) and CCSD(T) (5%) met our marks. The highest step of one atom's removal didn't predict the measured activation energies of eight whole etches of Si and SiO₂, and missed our mark. Three of those, all by halogens or their atoms, had a stage for which no path to a stable product was found, and the other five were off by 0.8 eV on average (about 80%). These checks, and any counts of repeated searches, are from calculations in our DFT code, another code. The quickest 26 of 28 steps that were searched afresh in both codes had the same sort of outcome, though in one a search found only a part of the path. Their r²SCAN+rVV10 barriers and other energies differed by a mean 0.018 eV (under 2%), and by at most 0.05 eV but for two reaction energies (0.13 and 0.28 eV), whose searches probably found different products. The other 2 weren't compared. RPBE has no dispersion term, so can put a state that dispersion binds, as it does a large adsorbed molecule, far too high. The methods' agreement is therefore also counted without it. A value “on a cluster” is a hybrid's on the slab, corrected to the named method on a cluster that is cut from it, and so isn't independent of that hybrid's."], "members": [{"member": "Cl₂", "note": "Its own record lists a doubt.", "r²SCAN+rVV10": 0.28, "HSE06-D3(BJ)": 0.56, "rev-vdW-DF2": 0.23, "RPBE": 1.24, "ωB97M-V on a cluster": 0.84}, {"member": "HCl", "note": "Its own record lists a doubt.", "r²SCAN+rVV10": 1.34, "HSE06-D3(BJ)": 1.51, "rev-vdW-DF2": 1.28, "RPBE": 2.07, "ωB97M-V on a cluster": 1.78}], "agreement": {"margin": 0.03, "all methods but RPBE and ωB97M-V on a cluster": {"on_each_member's_sign": {"agree": 2, "disagree": 0}, "on_each_pair's_order": {"agree": 1, "disagree": 0}}, "all methods": {"on_each_member's_sign": {"agree": 2, "disagree": 0}, "on_each_pair's_order": {"agree": 1, "disagree": 0}}, "HSE06-D3(BJ) against r²SCAN+rVV10": {"on_each_member's_sign": {"agree": 2, "disagree": 0}, "on_each_pair's_order": {"agree": 1, "disagree": 0}, "mean_difference": 0.225, "mean_absolute_difference_as_percent_of_the_mean_size": 27.8, "mean_absolute_difference_in_changes_between_members_as_percent_of_their_mean_size": 10.4}, "rev-vdW-DF2 against r²SCAN+rVV10": {"on_each_member's_sign": {"agree": 2, "disagree": 0}, "on_each_pair's_order": {"agree": 1, "disagree": 0}, "mean_difference": -0.055, "mean_absolute_difference_as_percent_of_the_mean_size": 6.8, "mean_absolute_difference_in_changes_between_members_as_percent_of_their_mean_size": 0.9}, "RPBE against r²SCAN+rVV10": {"on_each_member's_sign": {"agree": 2, "disagree": 0}, "on_each_pair's_order": {"agree": 1, "disagree": 0}, "mean_difference": 0.845, "mean_absolute_difference_as_percent_of_the_mean_size": 104.3, "mean_absolute_difference_in_changes_between_members_as_percent_of_their_mean_size": 21.7}, "ωB97M-V on a cluster against r²SCAN+rVV10": {"on_each_member's_sign": {"agree": 2, "disagree": 0}, "on_each_pair's_order": {"agree": 1, "disagree": 0}, "mean_difference": 0.5, "mean_absolute_difference_as_percent_of_the_mean_size": 61.7, "mean_absolute_difference_in_changes_between_members_as_percent_of_their_mean_size": 11.3}}}, {"quantity": "the adsorption energy, in eV", "methods_and_checks": ["Plane-wave PAW DFT on slabs in VASP 6.6.1, with no zero-point terms. A learned potential proposed the structures, r²SCAN+rVV10 converged them, and any other method is a single point on those. Where 17 saddles from the same search were set against experiments, mostly for small molecules on silicon and metals, r²SCAN+rVV10's energy from the gas was off by 0.38 eV on average (70% of their mean size), and too low in 16. Against seven measured activation energies of eliminations from silanes, halodisilanes and germanes in the gas, r²SCAN+rVV10 with zero-point terms was off by 0.18 eV on average (8%), and missed our mark on the changes between like reactions (0.28 eV off, or about 100% of their mean size). On those molecules ωB97M-V (7%) and CCSD(T) (5%) met our marks. The highest step of one atom's removal didn't predict the measured activation energies of eight whole etches of Si and SiO₂, and missed our mark. Three of those, all by halogens or their atoms, had a stage for which no path to a stable product was found, and the other five were off by 0.8 eV on average (about 80%). These checks, and any counts of repeated searches, are from calculations in our DFT code, another code. The quickest 26 of 28 steps that were searched afresh in both codes had the same sort of outcome, though in one a search found only a part of the path. Their r²SCAN+rVV10 barriers and other energies differed by a mean 0.018 eV (under 2%), and by at most 0.05 eV but for two reaction energies (0.13 and 0.28 eV), whose searches probably found different products. The other 2 weren't compared. RPBE has no dispersion term, so can put a state that dispersion binds, as it does a large adsorbed molecule, far too high. The methods' agreement is therefore also counted without it. A value “on a cluster” is a hybrid's on the slab, corrected to the named method on a cluster that is cut from it, and so isn't independent of that hybrid's."], "members": [{"member": "Cl₂", "note": "Its own record lists a doubt.", "r²SCAN+rVV10": -0.22, "HSE06-D3(BJ)": -0.2, "rev-vdW-DF2": -0.21, "RPBE": 0.09, "ωB97M-V on a cluster": -0.17}, {"member": "HCl", "note": "Its own record lists a doubt.", "r²SCAN+rVV10": -0.2, "HSE06-D3(BJ)": -0.2, "rev-vdW-DF2": -0.19, "RPBE": 0.03, "ωB97M-V on a cluster": -0.17}], "agreement": {"margin": 0.03, "all methods but RPBE and ωB97M-V on a cluster": {"on_each_member's_sign": {"agree": 2, "disagree": 0}, "on_each_pair's_order": {"agree": 0, "disagree": 0, "too_close_to_tell": 1}}, "all methods": {"on_each_member's_sign": {"agree": 0, "disagree": 1, "too_close_to_tell": 1}, "on_each_pair's_order": {"agree": 0, "disagree": 0, "too_close_to_tell": 1}}, "HSE06-D3(BJ) against r²SCAN+rVV10": {"on_each_member's_sign": {"agree": 2, "disagree": 0}, "on_each_pair's_order": {"agree": 0, "disagree": 0, "too_close_to_tell": 1}, "mean_difference": 0.01, "mean_absolute_difference_as_percent_of_the_mean_size": 4.8, "mean_absolute_difference_in_changes_between_members_as_percent_of_their_mean_size": null}, "rev-vdW-DF2 against r²SCAN+rVV10": {"on_each_member's_sign": {"agree": 2, "disagree": 0}, "on_each_pair's_order": {"agree": 0, "disagree": 0, "too_close_to_tell": 1}, "mean_difference": 0.01, "mean_absolute_difference_as_percent_of_the_mean_size": 4.8, "mean_absolute_difference_in_changes_between_members_as_percent_of_their_mean_size": null}, "RPBE against r²SCAN+rVV10": {"on_each_member's_sign": {"agree": 0, "disagree": 1, "too_close_to_tell": 1}, "on_each_pair's_order": {"agree": 0, "disagree": 0, "too_close_to_tell": 1}, "mean_difference": 0.27, "mean_absolute_difference_as_percent_of_the_mean_size": 128.6, "mean_absolute_difference_in_changes_between_members_as_percent_of_their_mean_size": null}, "ωB97M-V on a cluster against r²SCAN+rVV10": {"on_each_member's_sign": {"agree": 2, "disagree": 0}, "on_each_pair's_order": {"agree": 0, "disagree": 0, "too_close_to_tell": 1}, "mean_difference": 0.04, "mean_absolute_difference_as_percent_of_the_mean_size": 19.0, "mean_absolute_difference_in_changes_between_members_as_percent_of_their_mean_size": null}}}, {"quantity": "the reaction energy, in eV", "methods_and_checks": ["Plane-wave PAW DFT on slabs in VASP 6.6.1, with no zero-point terms. A learned potential proposed the structures, r²SCAN+rVV10 converged them, and any other method is a single point on those. Where 17 saddles from the same search were set against experiments, mostly for small molecules on silicon and metals, r²SCAN+rVV10's energy from the gas was off by 0.38 eV on average (70% of their mean size), and too low in 16. Against seven measured activation energies of eliminations from silanes, halodisilanes and germanes in the gas, r²SCAN+rVV10 with zero-point terms was off by 0.18 eV on average (8%), and missed our mark on the changes between like reactions (0.28 eV off, or about 100% of their mean size). On those molecules ωB97M-V (7%) and CCSD(T) (5%) met our marks. The highest step of one atom's removal didn't predict the measured activation energies of eight whole etches of Si and SiO₂, and missed our mark. Three of those, all by halogens or their atoms, had a stage for which no path to a stable product was found, and the other five were off by 0.8 eV on average (about 80%). These checks, and any counts of repeated searches, are from calculations in our DFT code, another code. The quickest 26 of 28 steps that were searched afresh in both codes had the same sort of outcome, though in one a search found only a part of the path. Their r²SCAN+rVV10 barriers and other energies differed by a mean 0.018 eV (under 2%), and by at most 0.05 eV but for two reaction energies (0.13 and 0.28 eV), whose searches probably found different products. The other 2 weren't compared. RPBE has no dispersion term, so can put a state that dispersion binds, as it does a large adsorbed molecule, far too high. The methods' agreement is therefore also counted without it. A value “on a cluster” is a hybrid's on the slab, corrected to the named method on a cluster that is cut from it, and so isn't independent of that hybrid's."], "members": [{"member": "Cl₂", "note": "Its own record lists a doubt.", "r²SCAN+rVV10": -1.64, "HSE06-D3(BJ)": -1.45, "rev-vdW-DF2": -1.53, "RPBE": -0.29, "ωB97M-V on a cluster": -1.54}, {"member": "HCl", "note": "Its own record lists a doubt.", "r²SCAN+rVV10": 0.16, "HSE06-D3(BJ)": 0.31, "rev-vdW-DF2": 0.18, "RPBE": 0.94, "ωB97M-V on a cluster": 0.26}], "agreement": {"margin": 0.03, "all methods but RPBE and ωB97M-V on a cluster": {"on_each_member's_sign": {"agree": 2, "disagree": 0}, "on_each_pair's_order": {"agree": 1, "disagree": 0}}, "all methods": {"on_each_member's_sign": {"agree": 2, "disagree": 0}, "on_each_pair's_order": {"agree": 1, "disagree": 0}}, "HSE06-D3(BJ) against r²SCAN+rVV10": {"on_each_member's_sign": {"agree": 2, "disagree": 0}, "on_each_pair's_order": {"agree": 1, "disagree": 0}, "mean_difference": 0.17, "mean_absolute_difference_as_percent_of_the_mean_size": 18.9, "mean_absolute_difference_in_changes_between_members_as_percent_of_their_mean_size": 2.2}, "rev-vdW-DF2 against r²SCAN+rVV10": {"on_each_member's_sign": {"agree": 2, "disagree": 0}, "on_each_pair's_order": {"agree": 1, "disagree": 0}, "mean_difference": 0.065, "mean_absolute_difference_as_percent_of_the_mean_size": 7.2, "mean_absolute_difference_in_changes_between_members_as_percent_of_their_mean_size": 5.0}, "RPBE against r²SCAN+rVV10": {"on_each_member's_sign": {"agree": 2, "disagree": 0}, "on_each_pair's_order": {"agree": 1, "disagree": 0}, "mean_difference": 1.06, "mean_absolute_difference_as_percent_of_the_mean_size": 118.3, "mean_absolute_difference_in_changes_between_members_as_percent_of_their_mean_size": 31.7}, "ωB97M-V on a cluster against r²SCAN+rVV10": {"on_each_member's_sign": {"agree": 2, "disagree": 0}, "on_each_pair's_order": {"agree": 1, "disagree": 0}, "mean_difference": 0.1, "mean_absolute_difference_as_percent_of_the_mean_size": 11.1, "mean_absolute_difference_in_changes_between_members_as_percent_of_their_mean_size": 0.0}}}]}